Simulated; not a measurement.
{"material": "amorphous Zr₄₄Y₂₈Hf₁₅Si₁₃ oxide", "family": "amorphous high-κ oxides", "design": {"base": "Zr", "second": "Y", "second_percent": 28, "third": "Hf", "third_percent": 15, "fourth": "Si", "fourth_percent": 13, "nitrogen": 0}, "nominal_atomic_percent": {"Hf": 5.24, "O": 65.03, "Si": 4.55, "Y": 9.79, "Zr": 15.38}, "method": "One cell of this glass, which learned potentials quenched from the melt and DFT then relaxed. One cell's values scatter about the glass's. Springs kept the hot anions from pairing. So fast a quench leaves more disorder than a real glass has, and the composition may really crystallise or unmix. VASP then calculated the cells in r²SCAN+rVV10 at one k-point, without spin. A cell counts as relaxed if no force is over 0.15 eV/Å. A learned potential proposes how the ions follow a strain or a field, and directions in which it slides are pinned. That can leave one cell's modulus a fifth too high. The moduli are Voigt's averages, an upper bound. Neighbours are counted within 1.32 times the cation's usual distance to its three nearest anions, and their means are over the cations. The mean bond length averages each kind of bond's median. The formation energy is from the elements' crystals and molecules, whose runs had their own cutoff and k-meshes, with no correction. The electrons' responses are plain r²SCAN's. The spectrum is of independent electrons on a finer mesh, with the empty bands raised by HSE06's shift. Tauc's line is fitted where α is 30,000 to 200,000 per cm, and no gap is given where it ends well below the cells' lowest transitions. The index is at 633 nm, from ε∞ in a finite field, with that spectrum's dispersion.", "check_against_measurements": {"summary": "Against measurements on dense films and bulk glasses of oxides and oxynitrides, this method's mean error, and its root-mean-square error in a change, were: density 1% low and 5% (45 cases); Young's modulus 18% low and 21% (29 cases); index 1% high and 3% (34 cases); dielectric constant κ 3% low and 37% (76 cases); Tauc gap 13% low and 23% (31 cases, and 1 with no value). Over amorphous materials of all sorts, they were 1% high and 2% for 50 bond lengths, and 1% high and 13% for 53 coordination numbers. No formation energy or thermal conductivity was compared.", "properties": {"density": {"bar": "met", "least_change_taken_as_resolved": "12%"}, "Young's modulus": {"bar": "missed, with an error in a change of 21% (23% among films), against a bar of 11% and 64% for predicting no change", "least_change_taken_as_resolved": "26%"}, "refractive index": {"bar": "missed, with an error in a change of 4.1% among films, against a bar of 3.5% and 19% for predicting no change", "least_change_taken_as_resolved": "7%"}, "dielectric constant κ": {"bar": "missed, with an error in a change of 37% (45% among films), against a bar of 15% and 90% for predicting no change", "least_change_taken_as_resolved": "57%"}, "Tauc gap": {"bar": "missed, with an error in a change of 23%, against a bar of 9% and 39% for predicting no change", "least_change_taken_as_resolved": "26%"}, "mean bond length": {"bar": "missed, with an error in a change of 2.7% among films, against a bar of 2% and 22% for predicting no change", "least_change_taken_as_resolved": "4%"}, "mean coordination number": {"bar": "missed, with an error in a change of 13% (15% among films), against a bar of 10% and 69% for predicting no change", "least_change_taken_as_resolved": "17%"}}}, "known_limit": "In the comparison with measurements, five of nine films with much La or Zr had a calculated κ of 1.6 to 1.8 times the measured one, though two of LaLuO₃ had a third too little. So a rise in κ that comes from adding either may not be real.", "atoms_in_the_cell": {"Hf": 5, "O": 65, "Si": 5, "Y": 10, "Zr": 15}, "density_g_per_cm3": 5.741, "youngs_modulus_gpa": 149.363, "mean_coordination": 6.4, "mean_bond_length_angstrom": 2.161, "formation_energy_ev_per_atom": -3.654, "static_dielectric_constant": 18.628, "refractive_index": 2.052, "tauc_gap_ev": 5.254, "bulk_modulus_gpa": 137.288, "shear_modulus_gpa": 56.634, "electronic_dielectric_constant": 4.088, "hse06_gap_between_levels_at_gamma_ev": 5.001, "failures": [], "structure_from_the_learned_potential": {"cubic_cell_side_angstrom": 10.796, "positions_angstrom": {"Hf": [[8.326, 6.547, 1.325], [2.975, 6.94, 4.15], [9.971, 2.135, 6.816], [0.425, 7.174, 6.877], [4.252, 10.285, 2.566]], "O": [[3.883, 7.744, 5.602], [10.137, 7.192, 0.439], [1.646, 5.015, 3.6], [1.094, 3.004, 7.835], [3.815, 8.192, 2.812], [1.742, 5.523, 7.009], [3.941, 5.138, 1.519], [6.743, 9.072, 6.385], [10.752, 9.206, 7.464], [2.416, 7.174, 0.146], [0.007, 0.905, 8.536], [6.144, 6.732, 1.956], [4.778, 6.449, 10.032], [4.302, 1.087, 1.156], [2.354, 2.33, 3.937], [7.506, 7.874, 0.022], [8.055, 1.719, 2.44], [2.107, 7.752, 7.951], [5.401, 3.575, 9.848], [7.583, 4.687, 1.574], [2.333, 4.58, 9.865], [0.049, 2.854, 3.004], [2.361, 10.428, 3.374], [10.637, 9.634, 9.969], [1.264, 7.885, 5.103], [2.197, 10.267, 8.739], [9.951, 5.463, 2.372], [4.734, 0.657, 4.226], [4.894, 9.269, 0.66], [10.534, 6.237, 8.609], [5.465, 2.612, 5.955], [6.73, 4.268, 4.405], [2.299, 10.701, 5.953], [10.419, 0.499, 5.751], [7.978, 2.236, 10.526], [1.239, 7.328, 2.631], [9.466, 3.99, 7.837], [8.281, 5.518, 9.701], [8.149, 9.778, 8.723], [8.764, 7.638, 7.01], [10.709, 10.253, 2.644], [8.005, 10.482, 0.494], [6.654, 6.339, 5.983], [0.641, 3.489, 5.526], [4.476, 0.683, 7.34], [9.771, 8.913, 4.832], [1.958, 3.131, 1.062], [10.171, 6.0, 5.473], [5.553, 2.994, 1.944], [8.678, 2.756, 5.476], [8.659, 7.761, 2.863], [2.345, 10.35, 0.726], [6.294, 10.612, 2.481], [3.202, 3.523, 6.264], [10.648, 1.596, 0.268], [10.489, 4.224, 10.383], [4.612, 9.169, 8.976], [4.51, 5.517, 7.749], [5.867, 0.537, 9.881], [6.669, 7.392, 8.443], [6.737, 4.198, 7.496], [8.343, 1.291, 7.779], [3.085, 1.93, 9.812], [4.358, 5.402, 4.239], [7.89, 0.055, 4.847]], "Si": [[7.095, 7.594, 6.882], [9.698, 4.924, 9.133], [1.206, 3.487, 3.948], [1.719, 3.96, 6.698], [0.62, 10.172, 8.622]], "Y": [[6.854, 1.864, 4.328], [0.897, 8.765, 0.991], [9.262, 3.253, 1.486], [8.469, 10.035, 2.884], [6.126, 2.007, 8.11], [1.346, 1.174, 2.093], [9.19, 7.897, 9.358], [1.28, 5.443, 1.211], [3.656, 9.303, 7.046], [8.351, 4.81, 5.94]], "Zr": [[3.719, 10.747, 10.09], [8.699, 9.875, 6.351], [5.811, 4.868, 2.694], [1.214, 2.674, 9.874], [10.358, 6.975, 3.738], [9.027, 0.686, 9.842], [6.199, 5.322, 9.083], [4.418, 7.287, 1.031], [5.135, 4.675, 5.978], [2.976, 6.247, 8.952], [3.629, 1.474, 5.63], [3.975, 3.259, 0.529], [6.445, 9.251, 9.805], [0.837, 9.995, 4.692], [6.562, 1.247, 1.035]]}}, "structure_relaxed_by_dft": {"cubic_cell_side_angstrom": 10.779, "positions_angstrom": {"Hf": [[8.31, 6.52, 1.321], [2.96, 6.907, 4.146], [9.969, 2.141, 6.798], [0.403, 7.182, 6.853], [4.245, 10.258, 2.554]], "O": [[3.871, 7.682, 5.612], [10.147, 7.163, 0.435], [1.645, 5.017, 3.606], [1.094, 3.015, 7.822], [3.827, 8.174, 2.826], [1.727, 5.541, 6.968], [3.942, 5.143, 1.519], [6.716, 9.069, 6.393], [10.732, 9.206, 7.447], [2.415, 7.171, 0.137], [0.012, 0.92, 8.514], [6.148, 6.722, 1.966], [4.791, 6.463, 10.023], [4.306, 1.082, 1.149], [2.348, 2.325, 3.936], [7.512, 7.861, 0.028], [8.05, 1.707, 2.431], [2.092, 7.759, 7.929], [5.397, 3.562, 9.858], [7.557, 4.661, 1.568], [2.32, 4.589, 9.841], [0.051, 2.86, 2.988], [2.36, 10.41, 3.356], [10.622, 9.635, 9.953], [1.258, 7.869, 5.079], [2.202, 10.261, 8.714], [9.928, 5.45, 2.357], [4.72, 0.645, 4.221], [4.888, 9.248, 0.65], [10.518, 6.224, 8.582], [5.454, 2.603, 5.95], [6.715, 4.263, 4.41], [2.3, 10.68, 5.935], [10.409, 0.507, 5.736], [7.957, 2.228, 10.485], [1.251, 7.307, 2.617], [9.444, 3.969, 7.83], [8.276, 5.511, 9.705], [8.135, 9.756, 8.718], [8.758, 7.641, 7.005], [10.694, 10.224, 2.638], [8.006, 10.459, 0.505], [6.64, 6.333, 5.973], [0.626, 3.494, 5.516], [4.459, 0.687, 7.353], [9.751, 8.902, 4.835], [1.955, 3.134, 1.059], [10.142, 5.997, 5.456], [5.539, 2.979, 1.966], [8.66, 2.752, 5.465], [8.652, 7.75, 2.847], [2.35, 10.34, 0.72], [6.282, 10.588, 2.478], [3.194, 3.533, 6.251], [10.628, 1.59, 0.268], [10.474, 4.21, 10.367], [4.592, 9.128, 8.956], [4.501, 5.506, 7.757], [5.86, 0.522, 9.856], [6.672, 7.37, 8.437], [6.729, 4.193, 7.491], [8.338, 1.239, 7.727], [3.087, 1.935, 9.796], [4.342, 5.374, 4.235], [7.866, 0.06, 4.849]], "Si": [[7.087, 7.585, 6.875], [9.685, 4.914, 9.118], [1.201, 3.487, 3.941], [1.711, 3.975, 6.683], [0.626, 10.17, 8.602]], "Y": [[6.842, 1.868, 4.316], [0.898, 8.756, 0.992], [9.247, 3.241, 1.475], [8.449, 10.014, 2.89], [6.124, 1.997, 8.098], [1.335, 1.168, 2.082], [9.191, 7.888, 9.351], [1.257, 5.443, 1.186], [3.657, 9.283, 7.022], [8.335, 4.804, 5.927]], "Zr": [[3.721, 10.731, 10.055], [8.671, 9.888, 6.373], [5.796, 4.86, 2.703], [1.218, 2.674, 9.854], [10.344, 6.972, 3.729], [9.016, 0.669, 9.827], [6.192, 5.306, 9.09], [4.41, 7.266, 1.043], [5.119, 4.675, 5.982], [2.968, 6.266, 8.945], [3.624, 1.477, 5.622], [3.973, 3.24, 0.546], [6.424, 9.212, 9.787], [0.829, 9.982, 4.683], [6.554, 1.238, 1.028]]}}, "run_times": ["melt and quench on the learned potential PET-MAD-S 1.6 (with VASP's single points, to correct its pressure), 6 runs (100 to 103 atoms): 5,755 to 7,686 s each on 4 vCPUs (AMD EPYC).", "r²SCAN+rVV10 relaxation in VASP, 6 runs (100 to 103 atoms): 294 to 605 s each on 16 vCPUs (AMD EPYC, Intel Xeon).", "r²SCAN response to a field in VASP, 4 runs (100 to 103 atoms): 863 to 2,780 s each on 16 vCPUs (AMD EPYC, Intel Xeon).", "r²SCAN+rVV10 force constants in VASP, 4 runs (100 to 103 atoms): 537 to 820 s each on 16 vCPUs (AMD EPYC, Intel Xeon).", "r²SCAN+rVV10 elastic constants in VASP, 5 runs (100 to 103 atoms): 559 to 1,182 s each on 16 vCPUs (AMD EPYC, Intel Xeon).", "HSE06 levels in VASP, 4 runs (100 to 103 atoms): 192 to 348 s each on 16 vCPUs (AMD EPYC).", "r²SCAN optical spectrum in VASP, 4 runs (100 to 103 atoms): 400 to 889 s each on 16 vCPUs (AMD EPYC).", "r²SCAN+rVV10 elastic constants in VASP, with no result: 765 s on 16 vCPUs (Intel Xeon)."]}